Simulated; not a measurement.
{"material": "amorphous Zr₃₂Si₁₇Te₅₁ oxide", "nominal_atomic_percent": {"O": 66.67, "Si": 5.67, "Te": 17.0, "Zr": 10.67}, "how_its_cells_were_made": "The learned potential PET-MAD-S 1.6 cooled 6 melts of about 100 atoms (starting temperature 3300 to 4000 K) at 73 to 89 K/ps, with its pressure corrected to DFT's, to 45% of their starting temperature, and then to 300 K in a few ps. VASP, in r²SCAN+rVV10 without spin, then relaxed each glass's atoms and volume at 0 K. Springs kept the hot anions from pairing. So fast a quench leaves more disorder than a real glass has, and the composition may really crystallise or unmix.", "cell": "Number 3 of 6. One cell's values scatter about the glass's.", "atoms_in_the_cell": {"O": 66, "Si": 6, "Te": 17, "Zr": 10}, "structure": {"method": "A learned potential's quench, last relaxed in r²SCAN+rVV10 by our DFT code.", "cubic_cell_side_angstrom": 11.354, "positions_angstrom": {"O": [[3.77, 2.95, 3.66], [4.22, 5.29, 4.95], [3.21, 2.03, 1.26], [8.63, 6.89, 5.43], [3.62, 7.87, 6.91], [8.5, 2.3, 6.68], [11.27, 0.01, 9.92], [2.38, 8.74, 9.43], [3.87, 6.89, 2.7], [7.81, 5.61, 0.98], [5.43, 1.25, 2.38], [4.2, 9.98, 4.84], [8.76, 10.49, 4.19], [2.63, 4.85, 2.37], [9.78, 5.4, 7.01], [4.85, 5.57, 7.98], [5.7, 7.71, 4.2], [2.37, 10.35, 7.05], [4.17, 4.52, 10.31], [1.6, 4.94, 10.35], [3.52, 7.0, 11.11], [3.92, 0.86, 6.07], [8.05, 8.28, 2.57], [7.56, 8.19, 11.23], [6.36, 8.05, 6.98], [6.47, 2.55, 4.63], [11.33, 7.77, 5.63], [11.32, 1.51, 0.75], [10.48, 0.01, 2.4], [6.21, 3.63, 0.03], [10.83, 8.95, 3.35], [8.33, 4.21, 9.54], [6.56, 0.08, 5.73], [10.91, 3.45, 5.92], [7.08, 4.7, 6.2], [2.11, 2.16, 10.33], [4.8, 9.83, 9.75], [7.21, 9.95, 8.75], [0.17, 6.52, 8.35], [10.6, 0.5, 7.34], [8.4, 7.49, 8.64], [8.83, 2.13, 0.17], [1.86, 9.25, 4.44], [1.52, 4.86, 6.55], [1.16, 6.89, 3.47], [2.77, 11.07, 11.33], [8.79, 9.19, 6.9], [7.89, 0.46, 1.89], [7.59, 3.02, 2.14], [7.65, 5.29, 3.51], [6.5, 6.07, 10.05], [6.37, 10.08, 3.25], [5.2, 9.25, 1.18], [6.73, 11.13, 11.11], [7.23, 1.77, 9.64], [11.28, 11.12, 4.83], [1.4, 1.75, 5.68], [11.05, 9.14, 8.26], [2.98, 0.45, 3.34], [9.45, 10.2, 0.25], [8.96, 1.65, 4.09], [10.82, 3.55, 10.35], [11.33, 2.43, 3.64], [9.78, 4.16, 2.19], [4.76, 1.34, 10.62], [2.65, 8.75, 1.72]], "Si": [[7.56, 8.67, 7.85], [3.87, 1.63, 2.7], [3.23, 1.25, 11.18], [0.65, 8.23, 4.25], [8.19, 4.56, 2.13], [10.31, 10.43, 3.71]], "Te": [[1.19, 3.44, 4.82], [5.92, 11.29, 9.39], [4.94, 10.7, 6.41], [2.15, 6.76, 1.82], [3.11, 5.91, 9.61], [0.99, 3.31, 0.04], [4.39, 4.78, 3.16], [7.43, 8.68, 4.3], [8.71, 5.05, 5.13], [1.96, 8.59, 7.61], [0.09, 4.7, 7.77], [10.01, 10.66, 8.65], [11.19, 10.88, 0.51], [6.7, 2.75, 6.44], [6.0, 4.26, 9.62], [8.26, 6.55, 10.67], [9.1, 2.51, 9.69]], "Zr": [[10.31, 1.51, 5.61], [2.19, 11.2, 5.11], [5.03, 6.62, 6.38], [4.42, 8.93, 3.02], [6.72, 1.78, 0.57], [3.55, 9.19, 11.12], [9.72, 2.1, 2.21], [7.11, 0.73, 3.75], [10.05, 7.51, 7.14], [7.44, 9.71, 1.16]]}}, "density": {"method": "The volume that VASP's r²SCAN+rVV10 gave after the learned potential's quench.", "known_error": "It was 4% from the measured density (root mean square) in 45 oxide glasses and dense films.", "g_per_cm3": 4.88}, "thermal_conductivity": {"method": "Calculated by the harmonic theory of Allen and Feldman, in r²SCAN+rVV10 without spin, by our plane-wave PAW DFT code. That relaxed the cell's atoms again at its volume, to 0.003 eV/Å, and found its force constants by perturbation theory, at 500 eV and Γ. They were interpolated to 4×4×4 wavevectors, with the long-ranged forces of the Born charges. A mode's diffusivity sums its couplings to the others by the heat flux, and we gave that sum's delta function a Gaussian's standard deviation of 1.1 meV, which is four spacings of the lower half of the modes. The modes have Bose–Einstein statistics, and the structure is frozen at every temperature. Anharmonicity, the long free paths of sound waves, any electrons' heat and a film's interfaces are left out.", "known_error": "It usually reads low, and it failed its check on films. For about 55 bulk oxide glasses at room temperature, it gave a median 0.8 of the measured value, and 0.65 to 1.1 for eight in ten. About a quarter of those were measured as diffusivities, which we multiplied by our own heat capacities. For 19 oxide and nitride films the median was 0.8 too, but that range was 0.5 to 1.6, and it predicted the changes between one laboratory's films no better than assuming none. In–Zn and In–Ga–Zn oxides read 0.45 to 0.75, and no oxide of Hf or Zr could be checked. Other temperatures are nearly unchecked, and the cold values can be much lower still, as Si₃N₄'s was at 100 K.", "cautions": ["Some of these results are doubtful; see the notes after them."], "at_300_k_w_per_m_k": 0.588, "along_x_y_and_z_at_300_k_w_per_m_k": [0.567, 0.629, 0.568], "by_temperature_w_per_m_k": {"100 K": 0.328, "150 K": 0.431, "200 K": 0.502, "250 K": 0.552, "300 K": 0.588, "400 K": 0.634, "500 K": 0.661, "600 K": 0.677}, "notes_on_the_results": {"cautions": ["In this cell, some interpolated modes away from Γ are imaginary, and are left out."]}}, "dielectric_response": {"method": "Perturbation theory in r²SCAN+rVV10 by our DFT code, on a shifted 2×2×2 mesh, with the ions' part from the harmonic modes at Γ. One soft mode can dominate that part in a cell.", "known_error": "These weren't themselves checked against measurements. In 356 oxide cells both constants were a median 2% above those of a method in VASP, whose static constant erred by about 25% against measured oxides. That one was 1.6 to 1.8 times too high for five of nine films with much La or Zr, and only 0.4 to 0.6 of the four highest measured constants, those of Nb₂O₅, SrTa₂O₆, LaLuO₃ and a bismuth borate.", "electronic_dielectric_constant": 4.07, "static_dielectric_constant": 17.9, "mean_born_charges_e": {"O": -2.19, "Si": 3.62, "Te": 4.19, "Zr": 5.17}}, "run_times": ["r²SCAN+rVV10 relaxation, perturbation theory with a field and Allen–Feldman sums in our DFT code (99 atoms): 661 s on 16 vCPUs (AMD EPYC)."]}